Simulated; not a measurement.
{"formula": "CaLaCoNbO6", "space_group": "Pc", "property": "magnetic ordering temperature, exchange couplings and magnons", "method": {"name": "r²SCAN+U (U = 2.3 eV on Co) fit to collinear orders' energies, with a classical Monte Carlo", "program": "The DFT code and UppASD 6.0.2", "known_error": "On oxides and fluorides with a U it was mostly too low, and came within a quarter of the measured ordering temperature for 7 of 9 in our first test but only 1 of 11 in a second, where it gave 0.1 to 2 times the measured one, and it was far too high for a ferromagnetic iodide."}, "notes": ["The couplings are from the energies of collinear orders, with the relaxed crystal held. 21 runs were made, in cells of up to 40 atoms. The k-meshes have 16 to 36 points.", "The magnons are from linear spin-wave theory without anisotropy.", "The Curie–Weiss temperature is much rougher than an ordering temperature, and can have the wrong sign where couplings compete.", "A coupling's neighbours are the number of such pairs that an atom of its first site has, on average.", "With the same couplings, quantum spins S would have mean-field and Curie–Weiss temperatures (S + 1)/S times as large as these classical ones.", "With a U the couplings and magnons may still be too strong. Classical spins order too low, which can hide that in the temperature.", "The remaining notes are on the crystal's structure and ground state.", "In our tests on oxides, the gap in r²SCAN with a U missed measured ones by 0.5 eV on average, and was about as often too wide as too narrow.", "r²SCAN+U can choose the wrong magnetic order, or give one to a crystal that really has none."], "structure": {"cell": {"a": 5.535, "b": 5.682, "c": 9.631, "beta": 124.93}, "sites": [["Ca", "2a", 0, 0.1965, 0], ["La", "2a", 0.4733, 0.2961, 0.4967], ["Co", "2a", 0.2339, 0.2513, 0.7484], ["Nb", "2a", 0.7329, 0.2464, 0.2465], ["O", "2a", 0.0649, 0.0468, 0.2926], ["O", "2a", 0.3978, 0.4435, 0.2018], ["O", "2a", 0.4852, 0.0361, 0.6982], ["O", "2a", 0.5884, 0.2768, 0.0056], ["O", "2a", 0.8895, 0.2168, 0.4907], ["O", "2a", 0.9784, 0.4652, 0.8007]], "relaxed_in": "r²SCAN+U (U = 2.3 eV on Co)", "starting_structure": "a calculated one from the Materials Project"}, "values": {"neel_temperature_K": 16, "mean_field_temperature_K": 23, "curie_weiss_temperature_K": -24, "model_keeps_the_order": true, "magnon_bandwidth_meV": 4.0, "fastest_magnon_speed_km_per_s": 2.8, "mean_spins_with_what_they_induce_μB": {"Co": 3.0}, "chief_couplings": [{"pair": "Co–Co", "distance_Å": 5.53, "neighbours": 2, "spins": "opposed", "J_meV": -0.21}, {"pair": "Co–Co", "distance_Å": 5.6, "neighbours": 4, "spins": "opposed", "J_meV": -0.15}, {"pair": "Co–Co", "distance_Å": 5.6, "neighbours": 2, "spins": "parallel", "J_meV": -0.09}, {"pair": "Co–Co", "distance_Å": 5.6, "neighbours": 2, "spins": "parallel", "J_meV": -0.05}, {"pair": "Co–Co", "distance_Å": 5.68, "neighbours": 2, "spins": "parallel", "J_meV": 0.05}, {"pair": "Co–Co", "distance_Å": 7.9, "neighbours": 2, "spins": "opposed", "J_meV": -0.81}, {"pair": "Co–Co", "distance_Å": 7.93, "neighbours": 2, "spins": "opposed", "J_meV": -1.69}]}, "ground_state": {"method": "r²SCAN+U", "program": "dft", "energy_above_hull_meV_per_atom": 0, "magnetic_order": "antiferromagnetic"}, "notes_on_the_results": {"notes": ["They are fitted to E = −Σ J e·e over pairs of unit vectors, so a positive J favours parallel spins. There are 8 couplings, out to 7.9 Å, which take in those of longer bonds. The fit has no separate term for one bond within that reach, at 7.93 Å, so its coupling is either missing or taken in by others. The fit misses the energies by 0.01 meV per spin, where those energies span 6.1 meV per spin.", "All of one atom's couplings add up to: Co +5.88 meV. In such a sum each counts as positive where it favours this order. In the model, parallel spins lie 6.0 meV per spin above this order, with the structure held.", "In the model this order is stable against every small turn, so no spiral, canting or other order lies lower."]}, "run_times": {"this_property": ["r²SCAN+U single point, 20 runs (spin-polarised): from 15 s (20 atoms, 36 k-points) to 34 s (40 atoms, 18 k-points) on 16 vCPUs (AMD EPYC), summing to 8.2 min.", "r²SCAN+U single point (20 atoms, 36 k-points, spin-polarised): 28 s on 4 vCPUs (AMD EPYC).", "UppASD, classical Heisenberg Monte Carlo temperature scan with the model's ground state and spin waves (4 spins and 32 couplings per cell, supercells of some thousands of spins): 16 s on 16 vCPUs (Intel Xeon).", "Together these used 2.3 vCPU-hours."]}}